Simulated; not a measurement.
{"property": "core-level binding energies and their shifts (XPS)", "surface": "bare NiSi(010), in the setting Pnma, whose b is the shortest axis", "species": "SiHMe3 (trimethylsilane), adsorbed whole. 1 of its H is bonded to 1 Ni of the surface.", "structure_from": "r²SCAN+rVV10 in our DFT code relaxed it, after a search with a learned potential. It's the lowest structure found in which the adsorbate stays whole, and its reactions, which may lead lower, weren't searched for. In that functional it lies at -0.89 eV from the clean slab and the free adsorbate.", "series": ["Core levels after adsorption of trimethylsilyl compounds, Me3SiX, on bare NiSi(010), in the setting Pnma, whose b is the shortest axis, changing the group X", "Core levels after adsorption of the methylsilanes on bare NiSi(010), in the setting Pnma, whose b is the shortest axis, changing the number of methyl groups", "Core levels after adsorption of SiHMe3 on bare silicides and aluminides, changing the compound"], "slab": "The slab was cut from the bulk crystal, with 5 atomic layers. The lowest 2 are held at the bulk's places. Here its cell has 40 Ni, 41 Si, 10 H and 3 C in all, on 1.13 nm², which makes 0.89 of the added species per nm². This five-layer slab takes a (1×2) distortion of up to 0.5 Å, which is calculated and not a measured one, and an adsorbate can change it. The clean face is metastable, as a rearranged form of a slab of 80 atoms lies about 0.1 eV lower in r²SCAN+rVV10.", "definition": "A binding energy is the energy that takes one electron out of that atom's core shell, with the other electrons relaxed and the nuclei held, as in the main line of an X-ray photoelectron spectrum (XPS). It counts from the Fermi level. For a shift from a gas, the clean face's work function is added. A shift is this line less the other, so that a positive one is a higher binding energy. Its initial-state part is the change in the depth of the shell's Kohn–Sham level without a hole, and its final-state part is the rest, which is negative where the hole is better screened. Satellites, multiplets and vibrations are left out.", "method": "Plane-wave PAW DFT in VASP 6.6.1, in r²SCAN, RPBE and PBEsol, all on that one structure, with a cutoff of 450 eV, real-space projectors, Gaussian smearing of 0.15 eV, a shifted 3×3 mesh, and the Coulomb kernel cut off across the vacuum. The PAW files are Ni, Si_GW, H and C. Each energy is the difference of two self-consistent total energies, with and without the hole (ΔSCF). The hole is spherical and has no spin, and the rest of the core is frozen. The runs have no spin. The electron goes to the Fermi level. Our own classical correction, for a charge and its mirror image with the calculated dipole, takes out the repulsion of the hole's periodic images. Charges are Bader's, from critic2, and count the hole's own. They're only a rough guide to a shift, since a hole makes its atom's basin swell, and the border between two atoms of one element moves easily. So a species' gain of Bader electrons overstates what the hole draws from the slab, most of all where its atom is bonded to the surface. A bond here is a distance within about 0.4 Å of the sum of two covalent radii.", "scale": "The calculation gives only differences, so each functional is made to match one measured line of each element, which no shift depends on: Si 2p3/2 at 107.1 eV in SiH4 gas (our estimate from the 107.3 eV that Ozaki et al., 2016 give for Si 2p, which we take for the doublet's centre); C 1s at 290.84 eV in CH4 gas (as given by Wang and Chong, 2025); Ni 2p3/2 at 852.8 eV from the Fermi level in NiAl (as given by Hsu et al., 1988).", "known_errors": "Our lab check was on faces of metals, clean and with atoms or small molecules. r²SCAN missed 19 measured shifts of the substrate's own top atoms by 0.07 eV on average, or 20% of their mean size (RPBE by 0.06 eV and PBEsol by 0.06 eV), and by 0.1 at most, and had the right sign in 15 of the 15 of 0.2 eV or more. It missed 34 binding energies by 0.20 eV on average, or 0.05% (RPBE by 0.26 eV and PBEsol by 0.27 eV), and by 0.7 at most. In a change of those from one species or surface to another it missed by 0.29 eV, or 23% of the changes' mean size. That met our own marks. It had no case like this one, with such a species on this sort of substrate, so these values' errors may be larger. The scale of Ni is set in a metallic crystal, and carries over to other materials less well. On such scales r²SCAN's binding energies of gases were off from measurements by -0.1 to +0.1 eV for Sn, -1.2 to -0.3 eV for Ti, -1.1 to -0.3 eV for Cr, +0.3 to +0.4 eV for Fe and +0.2 to +0.9 eV for Co (at most 0.3%), and no other element was tested. A distance between such a line and another element's has that error too, and shifts between like compounds should be surer. On the molecules by which we chose the PAW files, r²SCAN's shifts differed on average from those of all-electron PySCF, whose whole core relaxes, by 0.18 eV for Si (7%; 6 molecules; 0.11 eV in the final-state part alone), 0.05 eV for C (1%; 10 molecules; 0.03 eV in the final-state part alone) and 0.08 eV for Ni (8%; 3 molecules; 0.23 eV in the final-state part alone). In tests on Al, Cu or Ru, a line moved by 0.02 eV on average and 0.07 at most with the holes twice as far apart, at the same coverage (6 holes, in PBEsol); by 0.01 eV on average and 0.02 at most with a finer k-mesh (6 holes, in PBEsol); by 0.04 eV on average and 0.14 at most with a cutoff of 600 eV and exact projectors (6 holes, in r²SCAN). At the top of a tall species the holes' distance moved one by 0.11 eV. No thicker slab of a metal was tested. No shift of a surface species from a free molecule was checked against measurements, and such a one also has the error of the face's vacuum level. The lines are for this coverage, and include the field of the species in the other cells. In three PBEsol tests outside metals, a quarter of the coverage moved a line by 0.14 to 0.37 eV, or 14 to 27% of the species' change to the vacuum level. A line also depends on its structure: bonds 0.02 Å shorter moved one molecule's Hf 4f by 0.22 eV.", "substrate": {"about": "Its own lines are of a hole in a supercell of 96 atoms of the bulk crystal, at the slab's calculated lattice. The scales' crystals have lattices of their own, so even a pure metal's line can differ a little from the one that sets its scale.", "binding_energy_eV": {"Ni 2p3/2": {"r²SCAN": 853.74, "RPBE": 853.68, "PBEsol": 853.66}, "Si 2p3/2": {"r²SCAN": 99.57, "RPBE": 99.68, "PBEsol": 99.77}}, "clean_face's_work_function_eV": {"r²SCAN": 4.72, "RPBE": 4.54, "PBEsol": 4.73}, "work_function_with_the_species_in_r²SCAN_eV": 4.05}, "lines": [{"line": "Si 2p3/2", "atom": "Si1", "which_is": "Si in SiHMe3, bonded to H and 3 C", "atoms_like_it_with_itself": 1, "bond_lengths_ang": {"H": [1.55], "C": [1.86, 1.86, 1.86]}, "height_over_the_clean_face's_outermost_heavy_atom_ang": 3.0, "binding_energy_eV": {"r²SCAN": 100.44, "RPBE": 100.44, "PBEsol": 100.41}, "shifts": [{"from": "the substrate's own line", "eV": {"r²SCAN": 0.87, "RPBE": 0.77, "PBEsol": 0.64}, "initial-state_part_in_r²SCAN_eV": -0.54, "final-state_part_in_r²SCAN_eV": 1.41}, {"from": "free SiHMe3's Si bonded to H and 3 C", "eV": {"r²SCAN": -0.81, "RPBE": -0.94, "PBEsol": -0.86}, "initial-state_part_in_r²SCAN_eV": 1.37, "final-state_part_in_r²SCAN_eV": -2.18}], "in_r²SCAN": {"bader_charge_without_and_with_the_hole_e": [2.73, 1.64], "species'_gain_of_bader_electrons_with_the_hole": 0.42, "correction_for_the_hole's_images_already_included_eV": -0.09}}, {"line": "C 1s", "atom": "C2", "which_is": "C in SiHMe3, bonded to 3 H and Si", "atoms_like_it_with_itself": 3, "bond_lengths_ang": {"H": [1.09, 1.09, 1.09], "Si": [1.86]}, "height_over_the_clean_face's_outermost_heavy_atom_ang": 3.9, "doubt": "With a hole in every cell the work function is under 2 eV, so the species probably draws too many electrons. In one such test, putting the holes twice as far apart cut those by 30%, and the line by 0.11 eV.", "binding_energy_eV": {"r²SCAN": 284.48, "RPBE": 284.57, "PBEsol": 284.5}, "shifts": [{"from": "free SiHMe3's C bonded to 3 H and Si", "eV": {"r²SCAN": -0.72, "RPBE": -0.8, "PBEsol": -0.76}, "initial-state_part_in_r²SCAN_eV": 0.87, "final-state_part_in_r²SCAN_eV": -1.59}], "in_r²SCAN": {"bader_charge_without_and_with_the_hole_e": [-0.71, -1.4], "species'_gain_of_bader_electrons_with_the_hole": 0.31, "range_of_the_like_atoms'_initial-state_shifts_from_this_one_eV": [-0.02, 0.05], "correction_for_the_hole's_images_already_included_eV": -0.22}}, {"line": "Ni 2p3/2", "atom": "Ni3", "which_is": "surface Ni bonded to H and 4 Si", "atoms_like_it_with_itself": 1, "bond_lengths_ang": {"H": [1.63], "Si": [2.25, 2.25, 2.32, 2.37]}, "height_over_the_clean_face's_outermost_heavy_atom_ang": 0.2, "binding_energy_eV": {"r²SCAN": 853.08, "RPBE": 853.04, "PBEsol": 853.04}, "shifts": [{"from": "the substrate's own line", "eV": {"r²SCAN": -0.66, "RPBE": -0.64, "PBEsol": -0.62}, "initial-state_part_in_r²SCAN_eV": -0.67, "final-state_part_in_r²SCAN_eV": 0.01}], "in_r²SCAN": {"bader_charge_without_and_with_the_hole_e": [-0.4, -0.02], "correction_for_the_hole's_images_already_included_eV": 0.0}}], "agreement_of_the_functionals": {"shifts_whose_sign_they_agree_on": 4, "shifts_whose_sign_they_disagree_on": 0, "their_mean_span": "0.12 eV, or 16% of the shifts' mean size"}, "clean_face's_top_atoms'_binding_energies_in_r²SCAN_eV": ["Si bonded to 4 Ni and Si, 0.0 Å deep: 98.99", "Ni bonded to 4 Si, 0.0 Å deep: 852.90", "Si bonded to 5 Ni, 0.0 Å deep: 99.49", "Ni bonded to 5 Si, 0.1 Å deep: 852.82", "Ni bonded to 6 Si, 1.4 Å deep: 853.49", "Si bonded to 6 Ni and Si, 1.7 Å deep: 99.35", "Ni bonded to 6 Si, 2.0 Å deep: 853.55"], "structure": {"about": "In Å, with z along the outward normal. The atoms with lines are numbered, and the rest of the species and the slab's nearest atoms follow.", "cell_ang": [[10.179, 0.0, 0.0], [0.0, 11.095, 0.0], [0.0, 0.0, 22.0]], "atoms": ["Si1 0.00 0.00 0.00", "C2 -1.65 -0.02 0.87", "Ni3 0.11 -0.45 -2.84", "H -0.50 0.17 -1.46", "C 0.98 1.54 0.39", "H 1.97 1.51 -0.05", "H 1.10 1.64 1.47", "H 0.47 2.44 0.02", "C 0.97 -1.55 0.34", "H 1.92 -1.56 -0.19", "H 0.41 -2.45 0.05", "H 1.17 -1.62 1.42", "H -2.25 -0.88 0.54", "H -1.51 -0.11 1.95", "H -2.22 0.88 0.67", "Si 1.05 -1.37 -4.66", "Si 1.80 1.00 -3.10", "Si -1.33 0.43 -4.43", "Si -0.64 -2.69 -3.06", "Ni -2.41 -1.16 -3.10", "Ni 2.70 -1.13 -3.13", "Ni 0.21 2.11 -4.41", "Si -3.28 1.02 -3.03", "Ni 0.15 0.04 -6.26", "Si -0.73 3.76 -2.97", "Si 1.97 -3.71 -3.03"]}, "run_times": ["the ground state of a slab in VASP, in PBEsol and then RPBE and then r²SCAN (94 atoms): 1,189 s on 16 vCPUs (AMD EPYC).", "a core hole of a slab in VASP, in PBEsol and then RPBE and then r²SCAN, 3 runs (94 atoms): 1,059 to 1,878 s each on 16 vCPUs (AMD EPYC)."]}